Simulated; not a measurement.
{"formula": "Ca3Al2Ge4", "space_group": "C2/m", "property": "Bader charges", "method": {"name": "r²SCAN, with Bader's analysis of the density", "program": "our DFT code", "known_error": "In our tests on over 100 crystals, our DFT code's and VASP's mean charges of an element differed by 0.01 e in the median, and by about 0.3 e at most, in perchlorates, where our DFT code's match a calculation with all the electrons."}, "notes": ["Sites are numbered by element in the order of the structure's list, and are given only where an element's atoms differ by 0.05 e or more.", "A Bader charge is not an oxidation state: in a salt it's usually smaller, and in an alloy it also counts how the atoms share the space.", "Our own script averages the atoms' charges, and gives any maximum of the density on a bond between two like atoms of a non-metal or metalloid to those atoms.", "Electrons between the atoms, as in an electride, count as an atom's unless the density has a maximum there."], "values": {"mean_charges_e": {"Ca": 1.39, "Al": 1.5, "Ge": -1.8}, "charges_of_unlike_sites_e": {"Ge1": -2.17, "Ge2": -1.42}, "mean_basin_volumes_Å3": {"Ca": 14.6, "Al": 10.8, "Ge": 36.0}}, "structure": {"cell": {"a": 15.934, "b": 4.064, "c": 7.01, "beta": 112.8}, "sites": [["Ca", "2a", 0, 0, 0], ["Ca", "4i", 0.1421, 0, 0.5656], ["Al", "4i", 0.3244, 0, 0.0372], ["Ge", "4i", 0.2045, 0, 0.2023], ["Ge", "4i", 0.4901, 0, 0.3202]], "relaxed_in": "r²SCAN", "starting_structure": "a calculated one from the Alexandria database"}, "ground_state": {"method": "r²SCAN", "program": "our DFT code", "energy_above_hull_meV_per_atom": 63, "magnetic_order": "none"}, "notes_on_the_results": {"notes": ["The remaining notes are on the crystal's structure and ground state.", "Another structure of this formula, one built by analogy with a form of Sr₃Al₂Ge₄, in space group C2/m too but with its atoms arranged differently, lies 35 meV per atom below the crystal."]}, "run_times": {"this_property": ["Our DFT code, r²SCAN single point with Bader charges (9 atoms, 432 k-points): 12 s on 16 vCPUs (AMD EPYC)."]}}